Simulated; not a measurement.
{"formula": "C7H13N5", "space_group": "P-1", "property": "orbital make-up of the electronic states", "method": {"name": "r²SCAN+rVV10, with Löwdin's projections of the states", "program": "our DFT code", "known_error": "In our tests on 61 crystals, our DFT code and VASP agreed within 0.05 eV on a centre and 1 point on a share nine times in ten, but another choice of orbitals often changes a share by 10 to 60% of itself, and typically moves a centre by 0.1 eV, or by 0.3 for an early metal's d and 0.7 for a metal's p."}, "notes": ["Our DFT code projects the states on free atoms' orbitals, made orthogonal by Löwdin's method, and our own script averages over energy, so counts and shares are approximate.", "A shell's centre is the mean energy of the middle 80% of its filled states, over all its element's atoms, and its marks are the means around their 10% and 90% points. Its count includes its share of the bonds, so a formally empty shell has one too.", "What a shell has below the lowest energy that is counted, as in the 2s bands of N, O and F, is left out, so its count can be short.", "Energies are from the valence-band top, and states are counted down to −12 eV. A shell may have gaps between its marks, so its centre is a mean and needn't be a level. Weight in a distant band can pull a mark far out, and the centre too.", "The shares of the highest filled and the lowest empty state are means over any states that are degenerate with them. Those within 0.3 eV can differ, since a flatter band nearby can outweigh that state.", "The rest of the states lies in shells that aren't named, such as most elements' outer s, or in no orbital, as between the atoms.", "The remaining notes are on the crystal's structure and ground state.", "In a crystal of molecules, the gap in r²SCAN+rVV10 was typically 35 to 45% narrower than by G₀W₀ in our tests."], "structure": {"cell": {"a": 6.048, "b": 8.052, "c": 8.581, "alpha": 89.57, "beta": 110.58, "gamma": 91.33}, "sites": [["C", "2i", 0.0679, 0.4381, 0.3087], ["C", "2i", 0.0721, 0.2651, 0.2419], ["C", "2i", 0.1037, 0.9091, 0.2807], ["C", "2i", 0.129, 0.014, 0.8015], ["C", "2i", 0.1638, 0.4773, 0.785], ["C", "2i", 0.3623, 0.7609, 0.8446], ["C", "2i", 0.3729, 0.5858, 0.7838], ["H", "2i", 0.053, 0.2661, 0.11], ["H", "2i", 0.0942, 0.4276, 0.4413], ["H", "2i", 0.1229, 0.8428, 0.6205], ["H", "2i", 0.1719, 0.3572, 0.7296], ["H", "2i", 0.173, 0.454, 0.9133], ["H", "2i", 0.1721, 0.0105, 0.9361], ["H", "2i", 0.2189, 0.5101, 0.3011], ["H", "2i", 0.2347, 0.2037, 0.3147], ["H", "2i", 0.2681, 0.08, 0.7704], ["H", "2i", 0.3785, 0.5918, 0.6579], ["H", "2i", 0.375, 0.7639, 0.975], ["H", "2i", 0.4995, 0.8425, 0.8286], ["H", "2i", 0.4611, 0.4685, 0.1377], ["N", "2i", 0.1308, 0.8374, 0.7464], ["N", "2i", 0.1901, 0.8611, 0.4397], ["N", "2i", 0.2565, 0.881, 0.2038], ["N", "2i", 0.4043, 0.8023, 0.4611], ["N", "2i", 0.4433, 0.8133, 0.3207]], "relaxed_in": "r²SCAN+rVV10", "starting_structure": "a measured one from the Crystallography Open Database"}, "values": {"filled_shells": {"C 2p": {"electrons_per_atom": 2.9, "centre_eV": -4.3, "lower_mark_eV": -8.6, "upper_mark_eV": -1.4}, "H 1s": {"electrons_per_atom": 0.7, "centre_eV": -4.6, "lower_mark_eV": -9.7, "upper_mark_eV": -1.8}, "N 2p": {"electrons_per_atom": 3.3, "centre_eV": -3.39, "lower_mark_eV": -9.2, "upper_mark_eV": -0.2}}, "shares_within_0.3_eV_of_the_valence_band_top_percent": {"N 2p": 70, "C 2p": 17, "H 1s": 2, "the rest": 11}, "shares_within_0.3_eV_of_the_conduction_band_bottom_percent": {"N 2p": 80, "C 2p": 9, "H 1s": 3, "the rest": 8}, "shares_of_the_highest_filled_state_percent": {"N 2p": 79, "C 2p": 8, "H 1s": 3, "the rest": 10}, "shares_of_the_lowest_empty_state_percent": {"N 2p": 74, "C 2p": 12, "H 1s": 4, "the rest": 10}}, "ground_state": {"method": "r²SCAN+rVV10", "program": "our DFT code", "energy_above_hull_meV_per_atom": 194, "magnetic_order": "none"}, "notes_on_the_results": {"notes": ["The remaining notes are on the crystal's structure and ground state.", "Its volume ends 7% smaller than in the measured structure from which it began. The calculation leaves out thermal and zero-point expansion."]}, "run_times": {"this_property": ["Our DFT code, r²SCAN+rVV10 single point with density of states (50 atoms, 45 k-points, 490-point k-mesh for the density of states): 82 s on 16 vCPUs (AMD EPYC)."]}}